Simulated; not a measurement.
{"formula": "Ba3ThSe5S2", "space_group": "Imm2", "property": "point defect", "of": {"defect": "interstitial H"}, "method": {"name": "r²SCAN+rVV10 supercell at one k-point, searched from several starting structures in PBEsol, corrected for its size, and set against HSE06's band edges", "program": "VASP 6.6.1, with our DFT code for the band edges and the permittivity, and pydefect 0.10.1 for the correction", "known_error": "Hydrogen's levels were 0.07 eV from measured ones on average in eight semiconductors; formation energies were 0.5 eV off for Schottky and Frenkel pairs, nearly all in halides, and a like calculation of neutral oxygen vacancies was 0.8 eV off."}, "notes": ["Charges from +1 to −1 were calculated, in a supercell of 55 atoms whose images lie 11.7 Å apart. There, at one mean-value k-point, away from Γ, VASP relaxed twelve defect structures with PBEsol, and then, with r²SCAN+rVV10, the best at each charge that the defect held. A relaxation stops, often at its first step in the second functional, once it is predicted to gain under 4 meV more in the first or 8 meV in the second, and that gain is counted. One that runs out of steps may have up to 50 meV left. The size correction (after Kumagai and Oba) uses a static permittivity of 10.3 to 13.3 by axis.", "Only its likeliest places were calculated, so a lower one may have been missed. Only the nearest neighbours are listed, so longer bonds may be left out. HSE06 often makes so wide a gap too narrow, by a few tenths of an eV or, in the widest, by over 2 eV, so levels may lie further from one edge or both than is given, and one just inside the true gap may be missed. The edges' error also passes into the formation energies of charged states, and of those with a shallow or localised carrier.", "The remaining notes are on the crystal's structure and ground state.", "The gap in r²SCAN+rVV10 is typically 20 to 30% too narrow, by our tests."], "caution": "Some of these results are doubtful; see the notes after them.", "structure": {"cell": {"a": 5.818, "b": 12.45, "c": 9.342}, "sites": [["Ba", "2a", 0, 0, 0], ["Ba", "4d", 0, 0.2625, 0.2986], ["Th", "2b", 0, 0.5, 0.92], ["Se", "2a", 0, 0, 0.3603], ["Se", "4d", 0, 0.2652, 0.9537], ["Se", "4d", 0, 0.4046, 0.6177], ["S", "4c", 0.3196, 0, 0.7088]], "relaxed_in": "r²SCAN+rVV10", "starting_structure": "a calculated one, made by putting other elements into a structure from the Materials Project or the Crystallography Open Database and relaxing it with the learned potential PET-OMat"}, "values": {"host_band_gap_eV": 2.48, "stable_charges": [1, -1], "further_charges_may_be_stable": true, "transition_levels": [{"charges": "+1/-1", "above_valence_band_eV": 0.78, "below_conduction_band_eV": 1.71}], "formation_energy_with_fermi_level_at_valence_band_top_eV": {"+1": 0.45, "-1": 2.0}, "formation_energy_with_fermi_level_in_mid_gap_eV": 0.76, "growth_for_these_energies": {"favours_the_defect": "most", "chemical_potentials_from_elements_at_0_K_eV": {"H": -0.71}, "in_equilibrium_with": ["H₂ gas at 1000 K and 1 bar"]}}, "ground_state": {"method": "r²SCAN+rVV10", "program": "our DFT code", "energy_above_hull_meV_per_atom": 33, "magnetic_order": "none"}, "notes_on_the_results": {"notes": ["Aligned by the mean electrostatic potential, HSE06's valence-band top lies 0.29 eV below r²SCAN+rVV10's, and its conduction-band bottom 0.39 eV above r²SCAN+rVV10's, whose gap is 1.80 eV with the supercell's settings. These values leave out spin–orbit coupling, which narrows the ground state's gap by 0.05 eV. Unless it is said below, a deep level stays put while those edges move, so its depth changes by that edge's shift.", "The level (+1/−1) takes more than one electron at once, but there the charge 0 lies 0.03 eV higher with its hole self-trapped (and its self-interaction taken out), so near that a negative U isn't shown.", "At a charge of +1, it has 1 Se at 1.51 Å. At a charge of −1, it has 1 S at 1.37 Å.", "The following capture's numbers are only for information, and aren't settled, since one of its two states is never stable. At a charge of 0 the defect can capture an electron from the conduction-band bottom, which frees 1.74 eV. The atoms then move, by 5.2 amu^½ Å in mass-weighted distance, and give 0.71 eV to phonons, so the emission peaks at 1.03 eV. Of that relaxation, 0.17 eV is the correction for the cell's size, mostly for the ions' polarisation beyond it. The motion and its forces are only those within the cell. By the forces that set off that motion, the phonons' mean energy is 29 meV, and so the Huang–Rhys factor is 24. That makes the band 0.34 eV wide at half its height in the cold, and 0.47 eV at 300 K. The two states' parabolas cross 0.37 eV up, which is the classical barrier to capture without light. Any error in HSE06's gap passes into these energies. This capture is at the level (0/−1), 0.75 eV above the valence-band top and 1.74 eV below the conduction-band bottom. That isn't among the levels above, since the state at a charge of 0 misses being stable by 0.03 eV where it comes nearest. In that state the hole traps itself. 46% of its orbital is on one S, with 31% on one Se nearby. The S's bond to Th, of 2.78 Å, lengthens by 0.03 Å, and its 3 bonds to Ba, of 3.07 to 3.31 Å, lengthen by between 0.15 and 0.18 Å. The S moves 0.24 Å relative to those neighbours. Of the atoms that hold it, one S and one Se close from 3.58 to 3.05 Å.", "With the Fermi level at the valence-band top, the formation energy is 1.25 eV at a charge of 0. By these runs that charge is never stable.", "H₂ is taken as no richer than at 1000 K and 1 bar, and all else is at 0 K. Steam and hydrogen's other gaseous compounds are counted only as solids at 0 K, so in a crystal that hydrogen reduces easily the true formation energy is higher. With the Fermi level less than 0.48 eV below the conduction-band bottom its energy is below zero, so it would form until it had pushed the Fermi level back."]}, "run_times": {"this_property": ["Our DFT code, r²SCAN single point, 2 runs (11 atoms): 14 s (32 k-points) and 29 s (135 k-points) on 4 vCPUs (Intel Xeon).", "Our DFT code, r²SCAN single point with band energies, 4 runs (11 atoms): from 14 s (32 k-points, bands at 17 k-points) to 38 s (32 k-points, bands at 57 k-points) on 4 vCPUs, summing to 93 s.", "Our DFT code, HSE06 single point with band energies (11 atoms, 32 k-points, bands at 2 k-points): 1.9 min on 16 vCPUs (Intel Xeon).", "Our DFT code, r²SCAN DFPT Γ-point phonons, permittivity and Born charges with their ground state (11 atoms, 45 k-points, further k-points of its own for the field's response): 35 s on 16 vCPUs (AMD EPYC).", "pydefect, finite-size charge corrections, 23 runs: 2 s each on 4 vCPUs, summing to 46 s.", "Its runs, timed or not, include those on the perfect crystal, and any on an element, but not those behind its hull of competing phases."]}}